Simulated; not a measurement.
{"formula": "Sc2Rh5AlB2", "space_group": "P4/mbm", "property": "electric field gradients and quadrupole couplings", "method": {"name": "r²SCAN", "program": "dft", "known_error": "In our tests on 74 crystals, 83 quadrupole couplings of various elements lay typically 10% from the measured ones, and within 25% four times in five, though small ones can be far off."}, "notes": ["The gradients are for atoms at rest. Vzz is the tensor's principal value of largest size. A coupling is the size of eQVzz/h, for the isotope's tabulated quadrupole moment Q (Stone, IAEA, INDC(NDS)-0833, 2021). A site's number counts its element's sites in the structure's order."], "caution": "Some of these results are doubtful; see the notes after them.", "values": {"sites": {"Sc": {"Vzz_1e21_V_per_m2": -1.87, "asymmetry": 0.67, "isotope": "45Sc", "quadrupole_coupling_size_MHz": 9.93, "highest_NQR_line_MHz": 2.03}, "Rh1": {"Vzz_1e21_V_per_m2": -8.29, "asymmetry": 0.18}, "Rh2": {"Vzz_1e21_V_per_m2": -3.88, "asymmetry": 0.77}, "Al": {"Vzz_1e21_V_per_m2": 1.36, "asymmetry": 0.0, "Vzz_axis": "along c", "isotope": "27Al", "quadrupole_coupling_size_MHz": 4.82, "highest_NQR_line_MHz": 1.45}, "B": {"Vzz_1e21_V_per_m2": -0.27, "asymmetry": 0.78, "isotope": "11B", "quadrupole_coupling_size_MHz": 0.266, "highest_NQR_line_MHz": 0.146}}}, "structure": {"cell": {"a": 9.282, "c": 3.036}, "sites": [["Sc", "4g", 0.1751, 0.6751, 0], ["Rh", "2c", 0, 0.5, 0.5], ["Rh", "8j", 0.0707, 0.2163, 0.5], ["Al", "2a", 0, 0, 0], ["B", "4g", 0.3757, 0.8757, 0]], "relaxed_in": "r²SCAN", "starting_structure": "a calculated one from the Materials Cloud three-dimensional crystals database, as copied in the data set Massive Atomic Diversity"}, "ground_state": {"method": "r²SCAN", "program": "dft", "energy_above_hull_meV_per_atom": 0, "magnetic_order": "none"}, "notes_on_the_results": {"notes": ["By Löwdin's projections, Al's p orbital along the axis of Vzz holds 0.69 electrons, and the two across it 0.86 each on average. These counts move charge from anions to cations, so they compare only between sites with like neighbours, and to about 0.03 electron. In our tests an imbalance of under 0.2 electron followed the gradient poorly.", "At Sc, Rh1, Rh2 and B, a coarser mesh of k-points may change the gradient by up to a quarter, or by 0.04 × 10²¹ V/m² where it is small."]}, "run_times": {"this_property": ["r²SCAN single point with electric field gradients, 2 runs (20 atoms): 9 s (352 k-points) and 22 s (700 k-points) on 16 vCPUs (AMD EPYC).", "r²SCAN single point (20 atoms, 352 k-points): 17 s on 16 vCPUs (AMD EPYC).", "Together these used 13 vCPU-minutes."]}}